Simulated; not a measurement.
{"formula": "TiS3", "space_group": "P2_1/m", "property": "the paramagnet's gap, local moments and mass enhancement, from its d electrons' repulsion", "method": {"name": "DFT+DMFT, starting from the crystal as relaxed in r²SCAN+rVV10", "program": "w2dynamics 1.1.5; Quantum ESPRESSO 7.5; TRIQS 4.0.2", "settings": {"double_counting": "fixed", "kelvin": 600, "anion_u": true}, "run_in": "r²SCAN+DMFT at 600 K with a fixed double counting", "by_quantity": ["band gap: r²SCAN+DMFT at 600 K with a fixed double counting, paramagnetic"], "in_general": "Dynamical mean-field theory solves open d shells' density–density repulsion by quantum Monte Carlo, without magnetic order, spin–orbit coupling or correlations between atoms. It starts from DFT, with a fixed U lowering anions' p levels. U is from linear response (±0.5 eV), and J 70% of the atom's. Gaps are mostly within 1 eV of measurement (Fe₂O₃'s is nearly doubled), γ within about threefold. Some Mott insulators stay metallic. Its bands are r²SCAN's, or PBEsol's if that loop fails, lets a d count run away or loses a high spin. In our tests, whose pseudopotentials kept their model core charges, its gaps on r²SCAN's and PBEsol's bands differed by up to about 0.8 eV, either way. On r²SCAN's bands with those pseudopotentials, over a third of the high-spin oxides of Mn, Fe and Co didn't settle, and so got no values. On PBEsol's, the fluoride MnF₂'s gap is 2 to 4 eV too narrow. Quantum ESPRESSO gives the bands and U. TRIQS gives the orbitals and lattice sums, and w2dynamics the Monte Carlo, which TRIQS repeats. Our own scripts run the loop, fit the self-energy, and derive gaps, masses and γ.", "caveats": ["A broad band may give none, though it holds many states. The gap is found from a self-energy that is continued from imaginary frequencies, so gaps that differ by under about 0.4 eV may differ only by noise.", "Hund's coupling, the double counting and the use of a U on anions were chosen here to suit measured gaps, masses and heat capacities, perhaps including this crystal's."]}, "values": {"paramagnet's_state_by_DMFT_(insulator_semimetal_bad_metal_damped_metal_or_Fermi_liquid)": "insulator", "paramagnet's_gap_by_DMFT_in_eV": 0.8, "magnetic_ions'_share_of_the_states_at_the_poorer_edge_of_the_gap_by_DMFT_taken_as_0_if_there_is_no_gap_or_a_wide_band_sets_it_in_%": 0, "mass_enhancement_by_DMFT": null, "electronic_heat_capacity_coefficient_γ_by_DMFT_per_formula_unit_in_mJ/(mol_K²)": null, "paramagnet's_largest_lasting_local_moment_along_one_axis_by_DMFT_in_μB": 0, "largest_instantaneous_local_moment_along_one_axis_by_DMFT_in_μB": 1.44}, "structure": {"cell": {"a": 4.996, "b": 3.402, "c": 8.818, "beta": 97.44}, "sites": [["Ti", "2e", 0.2155, 0.25, 0.3476], ["S", "2e", 0.0293, 0.25, 0.822], ["S", "2e", 0.6227, 0.25, 0.8254], ["S", "2e", 0.7381, 0.25, 0.4498]], "relaxed_in": "r²SCAN+rVV10", "starting_structure": "a measured one from the Crystallography Open Database"}, "notes_on_the_results": {"notes": ["DFT+DMFT of the paramagnet at 600 K, by w2dynamics and TRIQS on Quantum ESPRESSO's r²SCAN bands without spin (with a GGA's pseudopotentials, remade without their model core charges). The p levels are lowered by a fixed U, from linear response in other compounds: 3 eV on S. The d shells have U from linear response in PBEsol and J at 70% of the free atom's: 4.4 and 0.57 eV for Ti. The double counting is fixed at the bands' own d counts, which holds the shells near those, in place of the density's feedback.", "The paramagnet is an insulator, with a gap of 0.8 eV, where the bands have a gap of 0.7 eV. In their nearest 0.5 eV, the main bodies of states are 26% Ti d on the filled side and 84% Ti d on the empty one. They begin 0.3 eV further apart than the gap's edges, so the few states that set it may be of another kind.", "Ti's d shell holds 2.44 electrons with its share of the bonds (2.49 in the bands), and that number fluctuates by ±0.97. Electrons in each orbital (x lies along a, and z at right angles to a and b): mixed 0.24; mixed 0.44; dxz 0.56; dxy 0.62; dyz 0.57.", "Ti's moment is 1.44 μB at any instant, as a root mean square along one axis, and 0.00 μB of that lasts rather than being screened. Its d states peak at about −1.6 and +1.8 eV from the middle of the gap. Peaks that lie over 1 eV away are rough, and may merge. A broad band may give none, though it holds many states. The gap is found from a self-energy that is continued from imaginary frequencies, so gaps that differ by under about 0.4 eV may differ only by noise."], "on_the_method": {"caveats": ["In their nearest 0.5 eV, the main bodies of states are 26% Ti d on the filled side and 84% Ti d on the empty one. They begin 0.3 eV further apart than the gap's edges, so the few states that set it may be of another kind."]}}, "run_times": {"this_calculation": ["Quantum ESPRESSO, DFPT@PBEsol linear-response Hubbard U with its ground state (8 atoms, 1 perturbed atom, coarse k- and q-meshes): 4.3 min on 16 vCPUs (Intel Xeon)."]}}